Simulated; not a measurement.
{"formula": "TaNbCAs", "space_group": "P-3m1", "property": "orbital make-up of the electronic states", "method": {"name": "r²SCAN, with Löwdin's projections of the states", "program": "our DFT code", "known_error": "In our tests on 61 crystals, our DFT code and VASP agreed within 0.05 eV on a centre and 1 point on a share nine times in ten, but another choice of orbitals often changes a share by 10 to 60% of itself, and typically moves a centre by 0.1 eV, or by 0.3 for an early metal's d and 0.7 for a metal's p."}, "notes": ["Our DFT code projects the states on free atoms' orbitals, made orthogonal by Löwdin's method, and our own script averages over energy, so counts and shares are approximate.", "A shell's centre is the mean energy of the middle 80% of its filled states, over all its element's atoms, and its marks are the means around their 10% and 90% points. Its count includes its share of the bonds, so a formally empty shell has one too.", "Energies are from the Fermi level, and states are counted down to −17 eV. A shell may have gaps between its marks, so its centre is a mean and needn't be a level. Weight in a distant band can pull a mark far out, and the centre too.", "Densities of states are of both spins, and are converged to about 5%, except beside narrow peaks and in dips. Those at the Fermi level are averaged over about 0.1 eV, so beside a steep edge they take in its tail.", "The rest of the states lies in shells that aren't named, such as most elements' outer s, or in no orbital, as between the atoms. Most metals' empty p shells aren't projected on, so their neighbours' counts and shares take in part of that weight.", "These states are calculated without spin–orbit coupling, which would split Ta 5d."], "structure": {"cell": {"a": 3.339, "c": 11.839}, "sites": [["Ta", "2d", "1/3", "2/3", 0.0938], ["Nb", "2d", "1/3", "2/3", 0.4058], ["C", "1a", 0, 0, 0], ["C", "1b", 0, 0, 0.5], ["As", "2d", "1/3", "2/3", 0.7514]], "relaxed_in": "r²SCAN", "starting_structure": "a calculated one from the Open Quantum Materials Database"}, "values": {"filled_shells": {"Ta 5d": {"electrons_per_atom": 3.9, "centre_eV": -4.13, "lower_mark_eV": null, "upper_mark_eV": -1.1}, "Nb 4d": {"electrons_per_atom": 4.1, "centre_eV": -3.83, "lower_mark_eV": null, "upper_mark_eV": -1.0}, "C 2p": {"electrons_per_atom": 3.3, "centre_eV": -5.04, "lower_mark_eV": -6.9, "upper_mark_eV": -3.2}, "As 4s": {"electrons_per_atom": 1.5, "centre_eV": -12.19, "lower_mark_eV": -13.4, "upper_mark_eV": -8.8}, "As 4p": {"electrons_per_atom": 3.6, "centre_eV": -4.24, "lower_mark_eV": -6.7, "upper_mark_eV": -1.7}}, "states_at_the_fermi_level_per_eV_per_atom": 0.31, "mean_states_per_eV_per_atom_in_ranges_from_the_fermi_level": {"−1.5 to 0 eV": 0.26, "−0.3 to 0 eV": 0.31, "0 to 0.3 eV": 0.33, "0 to 1.5 eV": 0.5}, "shares_at_the_fermi_level_percent": {"Nb 4d": 43, "Ta 5d": 35, "As 4p": 12, "C 2p": 6, "As 4s": 1, "the rest": 3}, "states_at_the_fermi_level_per_eV_per_atom_of_its_element": {"Ta 5d": 0.44, "Nb 4d": 0.53, "C 2p": 0.075, "As 4s": 0.015, "As 4p": 0.15}}, "ground_state": {"method": "r²SCAN", "program": "our DFT code", "energy_above_hull_meV_per_atom": 28, "magnetic_order": "none"}, "notes_on_the_results": {"notes": ["Part of Ta 5d lies far down, among the s bands, which pull its lower mark down to −9.8 eV, so that isn't given as a value.", "Part of Nb 4d lies far down, among the s bands, which pull its lower mark down to −9.1 eV, so that isn't given as a value.", "Within 1.5 eV of the Fermi level the density of states, per eV and atom and averaged over about 0.1 eV, is highest (0.92) at the upper end of that range. Within 1.5 eV of the Fermi level it is lowest (0.17) at −1.05 eV."]}, "run_times": {"this_property": ["Our DFT code, r²SCAN single point with density of states (8 atoms, 432 k-points, 3,174-point k-mesh for the density of states): 13 s on 16 vCPUs (AMD EPYC)."]}}